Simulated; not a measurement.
{"formula": "AgIn3Ga", "space_group": "Cmce", "property": "Bader charges", "method": {"name": "r²SCAN, with Bader's analysis of the density", "program": "our DFT code", "known_error": "In our tests on over 100 crystals, our DFT code's and VASP's mean charges of an element differed by 0.01 e in the median, and by about 0.3 e at most, in perchlorates, where our DFT code's match a calculation with all the electrons."}, "notes": ["Sites are numbered by element in the order of the structure's list, and are given only where an element's atoms differ by 0.05 e or more.", "A Bader charge is not an oxidation state: in a salt it's usually smaller, and in an alloy it also counts how the atoms share the space.", "Our own script averages the atoms' charges, and gives any maximum of the density on a bond between two like atoms of a non-metal or metalloid to those atoms.", "Electrons between the atoms, as in an electride, count as an atom's unless the density has a maximum there."], "structure": {"cell": {"a": 17.094, "b": 9.443, "c": 5.713}, "sites": [["Ag", "8e", 0.25, 0.2517, 0.25], ["In", "8d", 0.1817, 0, 0], ["In", "16g", 0.1059, 0.1572, 0.5091], ["Ga", "8f", 0, 0.1165, 0.1131]], "relaxed_in": "r²SCAN", "starting_structure": "a calculated one from the Alexandria database"}, "values": {"mean_charges_e": {"Ag": -0.39, "In": 0.19, "Ga": -0.17}, "charges_of_unlike_sites_e": {"In1": 0.27, "In2": 0.14}, "mean_basin_volumes_Å3": {"Ag": 20.6, "In": 24.2, "Ga": 22.1}}, "ground_state": {"method": "r²SCAN", "program": "our DFT code", "energy_above_hull_meV_per_atom": 75, "magnetic_order": "none"}, "run_times": {"this_property": ["Our DFT code, r²SCAN single point with Bader charges (20 atoms, 192 k-points): 47 s on 16 vCPUs (Intel Xeon)."]}}